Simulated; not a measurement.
{"formula": "K7NbAs4", "space_group": "Pmn2_1", "property": "Bader charges", "method": {"name": "r²SCAN+rVV10, with Bader's analysis of the density", "program": "our DFT code", "known_error": "In our tests on over 100 crystals, our DFT code's and VASP's mean charges of an element differed by 0.01 e in the median, and by about 0.3 e at most, in perchlorates, where our DFT code's match a calculation with all the electrons."}, "notes": ["Sites are numbered by element in the order of the structure's list, and are given only where an element's atoms differ by 0.05 e or more.", "A Bader charge is not an oxidation state: in a salt it's usually smaller, and in an alloy it also counts how the atoms share the space.", "Our own script averages the atoms' charges, and gives any maximum of the density on a bond between two like atoms of a non-metal or metalloid to those atoms.", "The remaining notes are on the crystal's structure and ground state.", "The gap in r²SCAN+rVV10 is typically 20 to 30% too narrow, by our tests."], "values": {"mean_charges_e": {"K": 0.74, "Nb": 1.32, "As": -1.62}, "charges_of_unlike_sites_e": {"As1": -1.61, "As2": -1.57, "As3": -1.66}, "mean_basin_volumes_Å3": {"K": 23.6, "Nb": 18.0, "As": 49.2}}, "structure": {"cell": {"a": 10.135, "b": 9.12, "c": 8.222}, "sites": [["K", "2a", 0, 0.0404, 0], ["K", "2a", 0, 0.3418, 0.2053], ["K", "2a", 0, 0.9109, 0.4727], ["K", "4b", 0.2093, 0.5348, 0.4921], ["K", "4b", 0.2149, 0.1667, 0.6628], ["Nb", "2a", 0, 0.6779, 0.8679], ["As", "2a", 0, 0.4127, 0.7889], ["As", "2a", 0, 0.685, 0.1696], ["As", "4b", 0.2057, 0.811, 0.772]], "relaxed_in": "r²SCAN+rVV10", "starting_structure": "a measured one from the Crystallography Open Database"}, "ground_state": {"method": "r²SCAN+rVV10", "program": "our DFT code", "energy_above_hull_meV_per_atom": 0, "magnetic_order": "none"}, "run_times": {"this_property": ["Our DFT code, r²SCAN+rVV10 single point with Bader charges (24 atoms, 54 k-points): 39 s on 16 vCPUs (AMD EPYC)."]}}